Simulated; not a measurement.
{"formula": "LaRh2Al3", "space_group": "P6/mmm", "property": "optical response and colour of a metal", "method": {"name": "r²SCAN", "program": "dft", "known_error": "In our tests on 21 metals, its reflectance near 633 nm missed the measured one by 4 percentage points in the median, but by 19 to 28 in copper, TiN and AuAl₂, and in an earlier test by 38 in VN."}, "notes": ["The spectrum is that of independent particles, without local fields or spin–orbit coupling. The free electrons' damping isn't calculated, but taken as 0.1 eV. The transitions between bands are smeared by 0.1 eV, and their lifetimes, which would smooth peaks and dips, are left out.", "A reflectance is a flat surface's at normal incidence, and the colour is that of its mirror reflection in daylight. They and ε are means over polarisations. The film is free-standing and has that mean ε, and the sunlight is AM1.5G. The sphere is far smaller than the wavelength, and a value for a range is a mean over photon energy.", "These are the figures of the magnetic order that is given, and can change much with that order. The plasma energy and colour can be far off if the moments are false. r²SCAN misplaces the f levels of La, so the transitions from or to them are unreliable.", "The lowest plasmon is taken as the first energy at which ε₁ rises through zero with an ε₂ under 2, or under 5 if that zero is sharp. The strongest peak of energy loss can lie far higher. Over 8 eV ε₁ often grazes zero, so the plasmon can be many eV wide, and another zero could have counted. Its energy hasn't been tested against measurement."], "caution": "The crystal's structure or ground state is in some doubt; see the notes after the results.", "structure": {"cell": {"a": 5.541, "c": 4.073}, "sites": [["La", "1a", 0, 0, 0], ["Rh", "2c", "1/3", "2/3", 0], ["Al", "3g", 0.5, 0, 0.5]], "relaxed_in": "r²SCAN", "starting_structure": "a calculated one from the Alexandria database"}, "values": {"unscreened_plasma_energy_of_free_electrons_eV": 4.42, "least_unscreened_plasma_energy_over_polarisations_eV": 3.45, "polarisation_of_plasmon_and_onset": "along c", "lowest_plasmon_eV": 15.06, "interband_onset_eV": null, "reflectance_percent": {"450 nm": 46, "550 nm": 44, "633 nm": 47, "650 nm": 48}, "permittivity_at_633_nm": {"ε1": -1.8, "ε2": 10}, "interband_ε2": {"0.5 eV": 100, "0.75 eV": 54, "1 eV": 30, "1.25 eV": 17, "1.5 eV": 12, "2 eV": 10, "3 eV": 6.5, "5 eV": 7.8}, "plasmonic_quality_−ε1/ε2_at_633_nm": 0.17, "colour_CIELAB": {"L*": 73, "a*": 1, "b*": 0, "C*": 1}, "sunlight_absorbed_by_an_opaque_piece_percent": 41, "daylight_through_a_10_nm_film_percent": 37, "width_of_hyperbolic_range_eV": 0.0, "absorption_of_a_small_sphere_in_water_um2_per_um3": {"400 to 700 nm": 22, "700 to 1350 nm": 7.2}, "mean_interband_ε2_from_800_to_2500_nm": 38}, "ground_state": {"method": "r²SCAN", "program": "dft", "energy_above_hull_meV_per_atom": 82, "magnetic_order": "ferromagnetic", "kind_of_order_is_decided_in_this_method": false}, "notes_on_the_results": {"notes": ["The free electrons' plasma energy is 4.42 eV (3.5 across c and 5.9 along c). The plasmon is given for light polarised along c, where the crystal conducts best. That polarisation's ε₁ first rises through zero at 3.58 eV, but with an ε₂ of 8.2 that is too damped to count as a plasmon. The lowest zero that is sharp, or has little loss, is the plasmon at 15.06 eV.", "Up to 8 eV, the mean ε₂ of the transitions between bands has local peaks of 11 at 4.0 eV and 7.3 at 7.7 eV. For light polarised along c, the ε₂ of the transitions between bands is already over 1 at 0.3 eV, the lowest energy that is looked at, so no onset is given. A clear window, in which it stays under 1 just above the plasmon, is looked for only where the plasmon lies under 5 eV.", "At 633 nm, by axis, ε is −0.26 + 9.8i across c and −4.8 + 12i along c. Depending on the polarisation, it reflects 42% across c and 55% along c, a contrast of 13 points.", "Between 0.5 and 5 eV, a small sphere of it in water absorbs with its most prominent peak at 2.88 eV, where its cross-section for each volume is 31 μm² per μm³ and ε is 1.2 + 6.4i for the polarisation that absorbs most. By 5 eV that cross-section has risen further, to 61. The sphere's plasmon needs ε₁ near −3.5 and a small ε₂.", "From 1.98 eV to 3.57 eV, ε₁ is negative for one polarisation and positive for another, and that is the widest of several such stretches. But to count as hyperbolic it has to be larger in size than ε₂ in both, and no such range is 0.05 eV wide. Within that stretch it comes nearest at 3.04 eV, where ε is 3.3 + 5.8i across c and −4.4 + 7.8i along c.", "The remaining notes are on the crystal's structure and ground state.", "Another structure of this formula, one from Alexandria in space group Cmcm, lies 53 meV per atom below the crystal.", "The magnetic order is undecided, since a rougher run with opposed spins, which are slight within the atomic spheres, ended near or below parallel spins and wasn't followed up. DFT often gives a metal weak moments that the real one lacks, so this one's may not be real."]}, "run_times": {"this_property": ["r²SCAN single point with independent-particle optics (6 atoms, 972 k-points, 84 bands, k·p interpolation between the k-points, spin-polarised): 2.1 min on 4 vCPUs (Intel Xeon)."]}}